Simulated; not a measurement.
{"material": "amorphous SiO₂/largely crystalline HfO₂ with an oxide layer of 75% Mo and 25% Ta", "family": "dipole layers between amorphous silica and largely crystalline hafnia", "design": {"dopant": "Ta", "codopant": "Mo", "share": 75}, "added_cations_1e14_per_cm2": {"Mo": 5.44, "Ta": 1.81}, "method": "Learned potentials made this structure. NEP89 quenched the two films, and PET-MAD relaxed them, and then, with every mass set to 25 u, melted the middle of the stack at 5000 K, held it at 3200 K for 4.5 ps, cooled it to 1400 K in 9 ps and then to 100 K, and relaxed it. r²SCAN at 500 eV (PAW, Γ point, dipole correction) then relaxed it for up to 12 steps, towards 0.12 eV/Å. Atoms tagged 0 stayed where the potentials put them, and those tagged 2 moved as one body. The undoped stacks' and crystalline oxides' values were calculated beforehand in the DFT code, with the same PAW files. A threshold shift is the vacuum step of a blank, which is the same stack with a layer of HfO₂, less this stack's.", "check_against_measurements": "This method missed its check: for six elements, differences between mean shifts were 0.32 V off, where 0.25 was allowed and predicting no change gives 0.44. That supports a large change's direction, and not its size. The other quantities are unchecked. No measured shift was compared for Mo.", "limits": "There is no silicon channel, gate metal or fixed charge, and the layer was put at the interface by hand. The potentials have no explicit long-range electrostatics. PET-MAD's energies favour large dipoles more than r²SCAN's do, so it probably exaggerates differences between layers. The slab's free faces can set its gap. The melt's height is fixed by an assumed volume for each oxide, which the added thickness mostly repeats.", "note": "This is one small glass. Its step scatters from glass to glass by 0.6 to 1.2 V, depending on the layer, so only the mean of many is a prediction. A state's shares are as the DFT code divides it among the atoms, and another division would give other shares.", "zero_of_the_shifts": "The blank only adds HfO₂ to HfO₂, which should shift nothing, yet its vacuum step lies 0.26 ± 0.05 V from that of the stack with no layer, for an unknown cause. So the zero of these shifts is unsure by about that much, and those from the blank were mostly more negative than the measured ones.", "threshold_shift_of_all_cells_V": {"mean": -0.42, "standard_error": 0.08, "cells": 127, "mean_from_the_stack_with_no_layer": -0.156}, "r2SCAN": {"vacuum_step_hafnia_less_silica_eV": -0.579, "slab_gap_eV": 2.304, "highest_filled_state_shares": {"Si": 0.0, "O": 0.95, "Hf": 0.04, "Mo": 0.0, "Ta": 0.01}, "lowest_empty_state_shares": {"Si": 0.02, "O": 0.37, "Hf": 0.01, "Mo": 0.59, "Ta": 0.0}, "threshold_shift_V": -0.383, "largest_force_left_eV_per_angstrom": 0.156, "dopants": {"Mo": {"effective_coordination_number": 4.1, "oxygen_bond_angstrom": 1.795, "share_of_its_oxygens_on_Si": 0.19, "share_of_its_oxygens_on_Hf": 0.5}, "Ta": {"effective_coordination_number": 5.5, "oxygen_bond_angstrom": 1.969, "share_of_its_oxygens_on_Si": 0.08, "share_of_its_oxygens_on_Hf": 0.83}}, "Si_O_Si_bridges": 45, "oxygens_on_one_Si": 6, "O_O_bonds": 0}, "structure_from_the_learned_potentials": {"cell_angstrom": [10.5, 10.5, 30.0], "elements": "Si O Si O O Si Si O Si O O O O Si O Si O O O O Si O Si O O Si Si Si O O O O Si O O Si O O O Si O O O Si O Si O O O O O O O Si Si O O O O O O O Si Si Si O Si O O Si O O Hf Hf Hf Hf Hf O O O Hf Hf O Hf Hf O O O O O O Hf O O O O O O Hf Hf O Hf O O O O O O Hf O O O Hf O Hf O Hf Hf O O O O O Hf O Hf O O O O O Hf Hf O Hf Hf O O O O O O O O O O Mo O Mo O O O O O O O O Ta Mo O O O Mo O Mo O O O O O O Mo O Ta O", "tags": "1111001010010000000001011110000101010010101000101011001100011111111100112221222221112211211212121111121211121212221211212212121212211221211121221111111111111111111111111111111", "positions_angstrom": [[7.252, 4.792, 8.964], [5.305, 2.094, 11.7], [1.131, 8.611, 13.311], [2.034, 8.894, 14.634], [0.617, 8.298, 5.559], [5.634, 7.336, 8.239], [6.524, 3.136, 11.502], [6.863, 6.361, 8.689], [1.259, 0.888, 11.665], [8.092, 10.269, 7.635], [0.619, 5.64, 5.694], [4.939, 8.092, 9.457], [3.835, 1.949, 5.068], [0.667, 4.243, 6.524], [4.625, 6.351, 7.413], [8.202, 0.136, 6.04], [4.425, 3.103, 7.31], [7.179, 9.641, 5.229], [0.771, 4.534, 8.123], [8.822, 2.155, 8.269], [4.677, 1.736, 8.148], [6.388, 3.813, 9.988], [8.435, 2.931, 6.902], [2.402, 9.04, 9.48], [6.271, 4.296, 12.66], [2.627, 6.554, 11.635], [4.041, 1.356, 11.024], [1.352, 7.004, 6.155], [7.817, 1.752, 5.918], [5.42, 7.312, 5.067], [9.778, 3.491, 6.202], [1.188, 0.773, 10.027], [3.579, 0.453, 5.711], [7.916, 2.352, 11.805], [2.006, 3.444, 6.092], [3.803, 8.871, 10.285], [9.753, 10.49, 5.56], [1.272, 7.04, 7.788], [3.543, 7.864, 11.506], [5.799, 8.831, 5.633], [4.344, 10.265, 10.877], [2.869, 7.014, 5.606], [1.251, 2.491, 14.796], [7.788, 0.97, 8.683], [6.238, 1.427, 8.472], [0.658, 9.84, 6.056], [8.477, 5.113, 9.977], [2.009, 0.063, 5.502], [10.399, 6.602, 9.867], [0.725, 9.852, 7.665], [7.875, 0.135, 10.039], [10.464, 1.696, 12.213], [3.978, 0.544, 7.289], [3.627, 3.347, 5.914], [8.773, 9.466, 10.742], [1.308, 9.886, 12.326], [5.976, 8.555, 7.226], [4.214, 4.76, 5.315], [7.401, 4.099, 7.425], [7.924, 6.708, 14.726], [10.193, 9.281, 9.99], [3.872, 1.934, 9.528], [9.041, 6.459, 10.712], [1.069, 5.949, 8.986], [8.914, 1.296, 12.6], [0.023, 6.781, 15.564], [1.01, 9.855, 9.248], [8.244, 7.914, 10.736], [4.566, 9.791, 5.15], [4.319, 6.324, 5.81], [2.057, 0.197, 17.268], [2.238, 5.875, 10.181], [6.856, 4.416, 23.401], [9.444, 2.663, 24.5], [4.193, 9.665, 24.492], [0.36, 6.368, 17.527], [9.446, 9.663, 24.497], [8.297, 0.916, 24.925], [5.447, 6.164, 22.917], [2.725, 6.165, 23.112], [1.61, 4.416, 23.404], [5.244, 6.21, 20.728], [1.353, 4.312, 21.332], [0.109, 2.658, 20.714], [9.443, 6.162, 24.499], [5.487, 4.419, 24.876], [9.481, 7.931, 18.094], [1.375, 6.257, 19.27], [0.237, 7.918, 24.866], [3.967, 7.902, 21.052], [4.084, 3.054, 15.747], [1.61, 7.916, 23.396], [8.96, 6.986, 20.566], [8.295, 4.416, 24.928], [1.008, 4.579, 16.718], [0.236, 4.411, 24.874], [8.474, 0.501, 17.8], [1.306, 0.865, 21.27], [0.011, 9.782, 20.892], [2.496, 0.857, 19.21], [4.195, 4.48, 20.696], [6.859, 7.911, 23.398], [4.229, 6.616, 18.861], [2.723, 2.668, 23.116], [6.636, 0.861, 21.259], [8.556, 9.487, 19.937], [4.593, 8.193, 16.592], [0.198, 2.658, 22.918], [5.089, 2.767, 20.805], [7.977, 6.162, 23.106], [6.522, 8.062, 20.965], [5.444, 2.674, 22.916], [6.86, 0.916, 23.398], [2.722, 9.667, 23.104], [5.166, 9.716, 20.681], [5.486, 0.917, 24.865], [5.874, 9.903, 17.021], [2.593, 7.951, 19.525], [8.297, 7.909, 24.925], [6.675, 4.503, 21.257], [7.972, 2.668, 23.111], [3.046, 7.92, 24.923], [8.999, 2.612, 19.242], [4.193, 2.667, 24.502], [6.253, 10.422, 19.002], [1.607, 0.916, 23.398], [6.832, 8.095, 17.797], [3.046, 0.914, 24.924], [2.023, 7.852, 17.409], [0.195, 9.667, 22.912], [5.487, 7.916, 24.869], [5.5, 6.558, 17.397], [7.96, 4.36, 19.573], [3.046, 4.419, 24.933], [4.195, 6.166, 24.502], [0.235, 5.899, 20.878], [5.446, 9.662, 22.909], [6.593, 2.676, 19.403], [1.265, 2.372, 19.172], [1.13, 7.883, 21.259], [0.202, 6.161, 22.919], [1.288, 9.615, 19.431], [0.237, 0.911, 24.872], [7.969, 9.663, 23.116], [2.699, 1.609, 11.91], [8.8, 10.206, 12.195], [8.72, 0.587, 15.955], [6.793, 6.145, 19.192], [9.478, 6.567, 14.104], [6.289, 1.599, 16.727], [9.368, 4.374, 20.976], [9.299, 0.976, 20.969], [10.103, 10.176, 15.758], [5.133, 5.826, 15.135], [5.8, 4.481, 17.393], [3.856, 9.539, 19.026], [4.283, 0.025, 16.048], [2.822, 9.312, 16.338], [5.051, 2.834, 17.104], [5.859, 7.073, 12.826], [9.404, 2.484, 16.385], [4.027, 2.27, 18.502], [8.136, 7.838, 19.235], [9.33, 5.381, 18.405], [5.21, 5.651, 13.396], [8.626, 1.413, 14.182], [9.891, 4.627, 14.358], [3.545, 5.513, 12.544], [9.231, 6.079, 12.27], [7.355, 9.922, 15.63], [1.449, 7.133, 12.6], [0.149, 3.489, 15.575], [4.0, 1.022, 20.772], [7.838, 1.066, 19.622], [10.043, 8.308, 13.602]]}, "structure_after_r2SCAN": {"cell_angstrom": [10.5, 10.5, 30.0], "elements": "Si O Si O O Si Si O Si O O O O Si O Si O O O O Si O Si O O Si Si Si O O O O Si O O Si O O O Si O O O Si O Si O O O O O O O Si Si O O O O O O O Si Si Si O Si O O Si O O Hf Hf Hf Hf Hf O O O Hf Hf O Hf Hf O O O O O O Hf O O O O O O Hf Hf O Hf O O O O O O Hf O O O Hf O Hf O Hf Hf O O O O O Hf O Hf O O O O O Hf Hf O Hf Hf O O O O O O O O O O Mo O Mo O O O O O O O O Ta Mo O O O Mo O Mo O O O O O O Mo O Ta O", "tags": "1111001010010000000001011110000101010010101000101011001100011111111100112221222221112211211212121111121211121212221211212212121212211221211121221111111111111111111111111111111", "positions_angstrom": [[7.259, 4.794, 8.942], [5.344, 2.057, 11.658], [1.197, 8.486, 13.193], [2.327, 8.672, 14.341], [0.617, 8.298, 5.559], [5.634, 7.336, 8.239], [6.578, 3.063, 11.411], [6.863, 6.361, 8.689], [1.295, 0.819, 11.637], [8.092, 10.269, 7.635], [0.619, 5.64, 5.694], [4.962, 8.081, 9.464], [3.835, 1.949, 5.068], [0.667, 4.243, 6.524], [4.625, 6.351, 7.413], [8.202, 0.136, 6.04], [4.425, 3.103, 7.31], [7.179, 9.641, 5.229], [0.771, 4.534, 8.123], [8.822, 2.155, 8.269], [4.677, 1.736, 8.148], [6.399, 3.799, 9.937], [8.435, 2.931, 6.902], [2.421, 8.988, 9.467], [6.425, 4.225, 12.568], [2.682, 6.472, 11.544], [4.066, 1.319, 11.016], [1.352, 7.004, 6.155], [7.817, 1.752, 5.918], [5.42, 7.312, 5.067], [9.778, 3.491, 6.202], [1.231, 0.736, 9.995], [3.579, 0.453, 5.711], [7.976, 2.276, 11.62], [2.006, 3.444, 6.092], [3.814, 8.84, 10.288], [9.753, 10.49, 5.56], [1.272, 7.04, 7.788], [3.575, 7.806, 11.491], [5.799, 8.831, 5.633], [4.364, 10.231, 10.865], [2.869, 7.014, 5.606], [1.63, 2.273, 14.352], [7.788, 0.97, 8.683], [6.238, 1.427, 8.472], [0.658, 9.84, 6.056], [8.517, 5.092, 9.909], [2.009, 0.063, 5.502], [10.467, 6.555, 9.914], [0.725, 9.852, 7.665], [7.874, 0.084, 10.008], [10.494, 1.634, 12.146], [3.978, 0.544, 7.289], [3.627, 3.347, 5.914], [8.787, 9.415, 10.692], [1.314, 9.792, 12.232], [5.976, 8.555, 7.226], [4.214, 4.76, 5.315], [7.401, 4.099, 7.425], [8.202, 6.338, 14.922], [10.206, 9.241, 9.944], [3.878, 1.917, 9.528], [9.064, 6.421, 10.686], [1.098, 5.931, 8.971], [8.937, 1.245, 12.484], [0.417, 6.533, 15.331], [1.035, 9.817, 9.238], [8.263, 7.867, 10.67], [4.566, 9.791, 5.15], [4.319, 6.324, 5.81], [2.562, -0.064, 16.838], [2.331, 5.825, 10.076], [7.398, 4.146, 22.973], [9.985, 2.393, 24.071], [4.735, 9.395, 24.064], [1.046, 6.078, 17.227], [9.987, 9.392, 24.069], [8.838, 0.646, 24.497], [5.989, 5.894, 22.488], [3.267, 5.895, 22.684], [2.151, 4.146, 22.975], [5.787, 5.888, 20.279], [1.912, 4.056, 20.882], [0.695, 2.41, 20.312], [9.984, 5.891, 24.071], [6.029, 4.148, 24.448], [9.908, 7.388, 17.772], [2.13, 5.992, 18.921], [0.779, 7.648, 24.437], [4.552, 7.67, 20.625], [4.714, 2.705, 15.19], [2.152, 7.646, 22.968], [9.322, 6.514, 20.144], [8.837, 4.146, 24.499], [1.583, 4.36, 16.261], [0.778, 4.141, 24.445], [9.168, 0.291, 17.486], [1.894, 0.627, 20.843], [0.624, 9.528, 20.47], [3.063, 0.64, 18.759], [4.75, 4.188, 20.22], [7.4, 7.64, 22.969], [4.808, 6.341, 18.444], [3.264, 2.398, 22.688], [7.195, 0.597, 20.853], [9.225, 9.182, 19.573], [5.111, 7.905, 16.173], [0.74, 2.388, 22.489], [5.685, 2.501, 20.393], [8.519, 5.892, 22.677], [7.096, 7.806, 20.467], [5.986, 2.404, 22.488], [7.402, 0.646, 22.97], [3.264, 9.396, 22.676], [5.741, 9.484, 20.244], [6.028, 0.647, 24.436], [6.306, 9.582, 16.708], [3.194, 7.712, 19.12], [8.838, 7.638, 24.497], [7.193, 4.242, 20.861], [8.514, 2.397, 22.683], [3.588, 7.649, 24.494], [9.594, 2.402, 18.884], [4.735, 2.397, 24.074], [6.901, 10.156, 18.621], [2.149, 0.645, 22.97], [7.29, 7.816, 17.496], [3.588, 0.644, 24.495], [2.559, 7.6, 17.024], [0.737, 9.397, 22.484], [6.029, 7.646, 24.44], [6.034, 6.249, 16.958], [8.606, 4.132, 19.324], [3.588, 4.149, 24.505], [4.736, 5.896, 24.073], [0.768, 5.602, 20.387], [5.987, 9.391, 22.481], [7.199, 2.429, 19.019], [1.84, 2.118, 18.732], [1.622, 7.623, 20.808], [0.744, 5.891, 22.49], [1.94, 9.377, 19.029], [0.778, 0.64, 24.443], [8.511, 9.393, 22.687], [2.727, 1.542, 11.899], [8.84, 10.142, 12.145], [9.073, 0.444, 15.645], [7.34, 5.754, 18.71], [9.669, 6.364, 14.058], [6.913, 1.266, 16.343], [9.901, 4.043, 20.798], [9.883, 0.723, 20.586], [10.536, 10.309, 15.128], [5.234, 5.551, 14.968], [6.338, 4.154, 16.882], [4.524, 9.283, 18.494], [4.802, -0.252, 15.603], [3.33, 9.063, 15.929], [5.637, 2.517, 16.588], [5.957, 6.968, 12.775], [9.859, 2.389, 16.041], [4.595, 1.97, 17.963], [8.569, 7.59, 18.931], [10.342, 4.985, 18.437], [5.281, 5.516, 13.233], [8.575, 1.424, 14.036], [10.248, 4.466, 14.022], [3.604, 5.403, 12.41], [9.155, 6.042, 12.249], [7.906, 9.568, 15.426], [1.444, 7.004, 12.442], [0.601, 3.31, 15.177], [4.585, 0.764, 20.297], [8.449, 0.839, 19.254], [10.137, 8.161, 13.584]]}, "run_times": ["melt and quench of 2 cells with the learned potential PET-MAD, 64 runs (175 atoms): 2,414 to 6,155 s each on 4 vCPUs (AMD EPYC, Intel Xeon).", "r²SCAN relaxation, 128 runs (175 atoms): 132 to 1,248 s each on 16 vCPUs (AMD EPYC, Intel Xeon).", "HSE06 single point, 4 runs (175 atoms): 655 to 1,782 s each on 16 vCPUs (AMD EPYC, Intel Xeon)."]}